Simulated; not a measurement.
{"material": "amorphous SiO₂/largely crystalline HfO₂ with an oxide layer of 75% Dy and 25% Ce", "family": "dipole layers between amorphous silica and largely crystalline hafnia", "design": {"dopant": "Ce", "codopant": "Dy", "share": 75}, "added_cations_1e14_per_cm2": {"Ce": 1.81, "Dy": 5.44}, "method": "Learned potentials made this structure. NEP89 quenched the two films, and PET-MAD relaxed them, and then, with every mass set to 25 u, melted the middle of the stack at 5000 K, held it at 3200 K for 4.5 ps, cooled it to 1400 K in 9 ps and then to 100 K, and relaxed it. r²SCAN in our DFT code at 500 eV (PAW, Γ point, dipole correction) then relaxed it for up to 12 steps, towards 0.12 eV/Å. Atoms tagged 0 stayed where the potentials put them, and those tagged 2 moved as one body. The undoped stacks' and crystalline oxides' values were calculated beforehand in our DFT code, with the same PAW files. A threshold shift is the vacuum step of a blank, which is the same stack with a layer of HfO₂, less this stack's. The learned potential is poor for open 4f shells, so it melted Y in place of Dy, and only the DFT relaxation tells the two apart. There Dy is trivalent, with its 4f electrons held in the core, so their levels are left out of the gap.", "check_against_measurements": "This method missed its check: for six elements, differences between mean shifts were 0.32 V off, where 0.25 was allowed and predicting no change gives 0.44. That supports a large change's direction, and not its size. The other quantities are unchecked. No measured shift was compared for Ce. Measured with Dy alone, in other stacks: about −0.25 V from a 1 nm cap, of which an unknown share reached the interface (Van Elshocht et al., Journal of Vacuum Science and Technology B 27, 209, 2009).", "limits": "There is no silicon channel, gate metal or fixed charge, and the layer was put at the interface by hand. The potentials have no explicit long-range electrostatics. PET-MAD's energies favour large dipoles more than r²SCAN's do, so it probably exaggerates differences between layers. The slab's free faces can set its gap. The melt's height is fixed by an assumed volume for each oxide, which the added thickness mostly repeats.", "note": "This is one small glass. Its step scatters from glass to glass by 0.6 to 1.2 V, depending on the layer, so only the mean of many is a prediction. A state's shares are as our DFT code divides it among the atoms, and another division would give other shares.", "caution": "Some of these results are doubtful; see the notes after them.", "zero_of_the_shifts": "The blank only adds HfO₂ to HfO₂, which should shift nothing, yet its vacuum step lies 0.26 ± 0.05 V from that of the stack with no layer, for an unknown cause. So the zero of these shifts is unsure by about that much, and those from the blank were mostly more negative than the measured ones.", "threshold_shift_of_all_cells_V": {"mean": -0.515, "standard_error": 0.065, "cells": 123, "mean_from_the_stack_with_no_layer": -0.246}, "r2SCAN": {"vacuum_step_hafnia_less_silica_eV": -0.491, "slab_gap_eV": 1.157, "highest_filled_state_shares": {"O": 0.95, "Si": 0.0, "Hf": 0.04, "Ce": 0.0, "Dy": 0.0}, "lowest_empty_state_shares": {"O": 0.04, "Si": 0.0, "Hf": 0.0, "Ce": 0.96, "Dy": 0.0}, "threshold_shift_V": -0.516, "largest_force_left_eV_per_angstrom": 0.124, "dopants": {"Ce": {"effective_coordination_number": 6.1, "oxygen_bond_angstrom": 2.316, "share_of_its_oxygens_on_Si": 0.25, "share_of_its_oxygens_on_Hf": 0.83}, "Dy": {"effective_coordination_number": 5.36, "oxygen_bond_angstrom": 2.249, "share_of_its_oxygens_on_Si": 0.43, "share_of_its_oxygens_on_Hf": 0.71}}, "Si_O_Si_bridges": 41, "oxygens_on_one_Si": 14, "O_O_bonds": 0}, "structure_from_the_learned_potentials": {"cell_angstrom": [10.5, 10.5, 29.0], "elements": "O Si O Si O O O O O O Si O Si O O O O Si O Si O O O Si O O Si O O O O Si Si Si O O Si O Si O O O O O O O Si Si Si O Si O Si Si O Si O O O O Si O Si Si O O O O O O Si O O Hf O O Hf Hf Hf Hf O Hf O O Hf O Hf Hf Hf Hf O Hf O O O Hf O O Hf Hf O O O O O O O O O O O Hf Hf O O O O O Hf O Hf Hf O Hf Hf O O O Hf O O O O O O O Hf O O O O O O O O O Ce O Ce O Dy O Dy O Dy O Dy Dy O O O O Dy O O", "tags": "011100111010010010100100011001100000111000110001110100000111101111111011211212222112122221111221122112222122121211212221211211122221121111121211111111111111111111111", "positions_angstrom": [[3.092, 1.121, 7.517], [0.902, 9.244, 10.238], [5.348, 5.625, 9.713], [6.945, 10.188, 10.771], [2.183, 6.984, 5.726], [3.866, 6.94, 7.767], [1.548, 1.976, 9.777], [10.147, 8.441, 9.552], [3.316, 1.135, 12.726], [9.058, 6.115, 8.435], [4.768, 0.458, 13.052], [5.565, 9.463, 7.359], [1.804, 0.98, 8.483], [6.637, 7.604, 15.843], [3.583, 2.873, 5.703], [0.832, 9.074, 6.365], [0.747, 2.24, 12.266], [8.568, 6.41, 6.925], [1.903, 9.979, 9.192], [7.041, 9.083, 7.921], [3.903, 4.361, 8.0], [4.48, 9.865, 14.225], [1.005, 6.893, 8.038], [4.42, 4.039, 6.486], [9.868, 6.897, 6.036], [5.896, 4.874, 12.212], [7.193, 1.935, 14.366], [9.535, 0.22, 5.357], [8.294, 2.97, 7.986], [3.128, 4.999, 16.561], [0.421, 3.638, 17.4], [8.001, 0.454, 5.889], [0.483, 0.132, 6.091], [3.167, 1.306, 5.912], [6.786, 10.088, 5.151], [8.024, 4.979, 6.302], [1.691, 6.44, 11.013], [5.362, 4.754, 14.839], [6.531, 4.779, 13.69], [7.524, 7.674, 7.167], [7.779, 2.079, 5.711], [0.487, 0.898, 7.538], [6.853, 9.095, 9.525], [7.546, 3.464, 13.808], [7.997, 10.326, 7.418], [5.934, 3.531, 6.693], [3.774, 6.914, 6.122], [8.008, 2.495, 9.56], [1.865, 5.251, 13.968], [5.578, 10.447, 11.709], [7.532, 3.424, 6.634], [4.541, 3.299, 10.691], [3.947, 5.738, 8.873], [5.308, 9.598, 5.762], [4.627, 8.132, 5.411], [0.841, 7.464, 6.514], [4.285, 0.281, 5.345], [7.244, 1.109, 9.965], [8.036, 9.564, 11.751], [0.276, 10.492, 11.094], [0.285, 1.626, 10.859], [4.343, 5.45, 5.658], [10.29, 6.867, 9.122], [5.748, 4.346, 10.679], [7.178, 3.722, 10.214], [0.234, 6.032, 10.426], [1.896, 5.468, 12.295], [2.797, 5.887, 9.986], [9.481, 2.302, 10.236], [1.712, 0.873, 5.28], [7.804, 6.591, 15.399], [8.089, 6.662, 18.282], [3.888, 3.238, 21.842], [6.775, 1.656, 17.969], [0.4, 5.402, 14.646], [9.089, 8.484, 23.796], [1.613, 8.609, 18.28], [10.386, 3.233, 23.425], [2.474, 8.486, 22.324], [5.138, 3.234, 23.426], [6.609, 10.234, 22.034], [3.838, 10.214, 16.147], [2.523, 6.662, 14.482], [9.138, 6.733, 21.839], [6.866, 4.99, 18.488], [9.089, 1.486, 23.796], [10.386, 6.733, 23.424], [10.387, 10.233, 23.425], [7.723, 1.484, 22.321], [0.738, 7.5, 15.335], [0.347, 10.162, 17.76], [1.69, 5.035, 18.208], [5.205, 8.538, 19.747], [9.138, 10.232, 21.839], [3.84, 8.486, 23.8], [4.111, 3.136, 19.68], [2.86, 10.402, 18.105], [3.839, 4.99, 23.801], [2.473, 4.987, 22.325], [4.263, 6.703, 19.755], [5.121, 1.145, 16.707], [1.03, 4.984, 23.847], [3.839, 1.487, 23.799], [9.089, 4.985, 23.797], [1.361, 6.736, 22.036], [0.064, 5.092, 19.554], [9.14, 3.234, 21.838], [6.282, 8.483, 23.845], [0.094, 8.286, 19.564], [6.611, 3.233, 22.036], [9.135, 7.534, 15.199], [5.137, 10.233, 23.426], [1.149, 1.553, 17.493], [5.489, 3.48, 17.885], [6.282, 1.483, 23.847], [0.32, 9.28, 14.158], [1.36, 3.234, 22.037], [1.36, 10.236, 22.036], [7.724, 4.984, 22.321], [0.13, 1.752, 19.293], [2.473, 1.485, 22.325], [9.343, 6.783, 19.788], [2.923, 6.871, 18.267], [7.723, 8.484, 22.321], [4.012, 10.28, 19.789], [2.91, 1.503, 20.308], [4.809, 8.782, 17.071], [3.888, 10.235, 21.841], [5.137, 6.733, 23.425], [6.61, 6.733, 22.034], [3.889, 6.737, 21.841], [5.348, 4.918, 19.972], [2.285, 8.667, 16.155], [1.031, 8.484, 23.849], [8.038, 1.659, 20.116], [2.788, 2.993, 18.096], [9.411, 3.245, 19.742], [2.772, 4.908, 20.02], [2.669, 8.622, 20.154], [1.031, 1.483, 23.849], [2.561, 1.31, 15.761], [6.282, 4.983, 23.847], [5.471, 6.421, 17.999], [7.687, 10.395, 17.983], [1.698, 8.082, 11.121], [0.671, 6.85, 17.236], [4.28, 6.883, 16.156], [8.257, 0.838, 13.918], [4.126, 3.174, 16.047], [8.018, 4.938, 20.208], [2.854, 3.091, 11.901], [8.176, 3.307, 18.104], [1.112, 0.858, 14.111], [7.876, 5.229, 16.265], [9.35, 10.288, 19.534], [0.008, 1.685, 15.761], [6.761, 8.41, 18.147], [9.298, 3.58, 15.971], [8.025, 8.445, 20.193], [7.466, 6.103, 13.855], [2.622, 3.82, 14.033], [7.377, 2.177, 15.962], [8.664, 9.277, 13.732], [5.664, 1.657, 13.816], [5.319, 1.36, 19.434]]}, "structure_after_r2SCAN": {"cell_angstrom": [10.5, 10.5, 29.0], "elements": "O Si O Si O O O O O O Si O Si O O O O Si O Si O O O Si O O Si O O O O Si Si Si O O Si O Si O O O O O O O Si Si Si O Si O Si Si O Si O O O O Si O Si Si O O O O O O Si O O Hf O O Hf Hf Hf Hf O Hf O O Hf O Hf Hf Hf Hf O Hf O O O Hf O O Hf Hf O O O O O O O O O O O Hf Hf O O O O O Hf O Hf Hf O Hf Hf O O O Hf O O O O O O O Hf O O O O O O O O O Ce O Ce O Dy O Dy O Dy O Dy Dy O O O O Dy O O", "tags": "011100111010010010100100011001100000111000110001110100000111101111111011211212222112122221111221122112222122121211212221211211122221121111121211111111111111111111111", "positions_angstrom": [[3.092, 1.121, 7.517], [0.881, 9.305, 10.218], [5.432, 5.737, 9.542], [7.11, 10.295, 10.718], [2.183, 6.984, 5.726], [3.866, 6.94, 7.767], [1.63, 2.022, 9.725], [10.138, 8.472, 9.54], [3.656, 1.543, 12.686], [9.058, 6.115, 8.435], [5.137, 0.87, 12.883], [5.565, 9.463, 7.359], [1.804, 0.98, 8.483], [7.466, 8.341, 15.314], [3.583, 2.873, 5.703], [0.832, 9.074, 6.365], [0.999, 2.37, 12.211], [8.568, 6.41, 6.925], [1.906, 9.983, 9.169], [7.041, 9.083, 7.921], [3.903, 4.361, 8.0], [4.955, 10.251, 14.038], [1.005, 6.893, 8.038], [4.42, 4.039, 6.486], [9.868, 6.897, 6.036], [6.25, 5.406, 11.964], [7.702, 2.415, 14.054], [9.535, 0.22, 5.357], [8.294, 2.97, 7.986], [3.732, 5.632, 16.208], [0.995, 4.207, 17.379], [8.001, 0.454, 5.889], [0.483, 0.132, 6.091], [3.167, 1.306, 5.912], [6.786, 10.088, 5.151], [8.024, 4.979, 6.302], [1.704, 6.515, 10.991], [5.919, 5.316, 14.576], [7.021, 5.256, 13.367], [7.524, 7.674, 7.167], [7.779, 2.079, 5.711], [0.487, 0.898, 7.538], [6.936, 9.153, 9.528], [7.952, 3.899, 13.368], [7.997, 10.326, 7.418], [5.934, 3.531, 6.693], [3.774, 6.914, 6.122], [8.156, 2.6, 9.575], [2.338, 5.605, 13.939], [5.732, 10.723, 11.519], [7.532, 3.424, 6.634], [4.794, 3.533, 10.769], [3.947, 5.738, 8.873], [5.308, 9.598, 5.762], [4.627, 8.132, 5.411], [0.841, 7.464, 6.514], [4.285, 0.281, 5.345], [7.484, 1.177, 9.909], [8.141, 9.697, 11.775], [0.308, 10.597, 11.054], [0.412, 1.738, 10.857], [4.343, 5.45, 5.658], [10.282, 6.891, 9.118], [5.969, 4.593, 10.595], [7.35, 3.86, 10.176], [0.263, 6.065, 10.412], [1.915, 5.634, 12.316], [2.837, 5.845, 10.034], [9.633, 2.487, 10.261], [1.712, 0.873, 5.28], [8.412, 7.051, 15.014], [8.844, 7.303, 17.858], [4.699, 3.915, 21.463], [7.522, 2.283, 17.673], [0.995, 5.643, 14.818], [9.899, 9.162, 23.417], [2.33, 9.232, 18.034], [11.196, 3.911, 23.046], [3.285, 9.163, 21.945], [5.948, 3.911, 23.047], [7.42, 10.911, 21.655], [4.474, 10.816, 15.921], [2.94, 7.116, 14.164], [9.948, 7.41, 21.46], [7.608, 5.639, 18.105], [9.899, 2.164, 23.417], [11.196, 7.41, 23.045], [11.197, 10.91, 23.046], [8.533, 2.161, 21.942], [1.345, 8.042, 15.137], [1.074, 10.777, 17.456], [2.381, 5.679, 17.938], [5.996, 9.205, 19.317], [9.948, 10.91, 21.46], [4.65, 9.164, 23.421], [4.88, 3.804, 19.333], [3.573, 10.995, 17.84], [4.65, 5.668, 23.421], [3.284, 5.664, 21.946], [5.034, 7.385, 19.379], [5.775, 1.721, 16.468], [1.84, 5.661, 23.468], [4.65, 2.164, 23.42], [9.9, 5.663, 23.418], [2.171, 7.413, 21.656], [0.858, 5.79, 19.335], [9.95, 3.911, 21.459], [7.093, 9.16, 23.465], [0.859, 8.973, 19.336], [7.421, 3.911, 21.657], [9.846, 7.779, 14.816], [5.947, 10.91, 23.046], [1.854, 2.172, 17.312], [6.183, 4.107, 17.569], [7.092, 2.161, 23.468], [0.733, 9.756, 14.099], [2.17, 3.911, 21.658], [2.171, 10.913, 21.657], [8.534, 5.661, 21.942], [0.894, 2.313, 19.122], [3.283, 2.162, 21.946], [10.093, 7.45, 19.398], [3.654, 7.508, 17.909], [8.533, 9.162, 21.942], [4.815, 10.942, 19.452], [3.691, 2.176, 19.92], [5.517, 9.33, 16.683], [4.699, 10.912, 21.462], [5.947, 7.41, 23.046], [7.42, 7.411, 21.655], [4.699, 7.414, 21.461], [6.121, 5.622, 19.61], [2.929, 9.236, 15.865], [1.842, 9.162, 23.469], [8.787, 2.325, 19.708], [3.498, 3.645, 17.756], [10.219, 3.916, 19.34], [3.558, 5.566, 19.647], [3.493, 9.233, 19.809], [1.842, 2.16, 23.47], [3.19, 1.887, 15.562], [7.092, 5.66, 23.468], [6.194, 7.054, 17.558], [8.421, 11.029, 17.588], [1.699, 8.148, 11.087], [1.304, 7.478, 17.079], [4.886, 7.488, 15.814], [8.762, 1.29, 13.662], [4.78, 3.725, 15.788], [8.804, 5.609, 19.805], [3.017, 3.418, 11.803], [8.88, 3.94, 17.753], [1.612, 1.22, 14.067], [8.342, 5.749, 15.953], [10.064, 10.928, 19.195], [0.635, 2.309, 15.635], [7.518, 9.039, 17.723], [9.968, 4.155, 15.753], [8.771, 9.088, 19.783], [8.03, 6.521, 13.502], [3.217, 4.246, 13.879], [7.948, 2.79, 15.621], [8.977, 9.672, 13.696], [6.148, 2.033, 13.574], [6.093, 2.014, 19.13]]}, "notes_on_the_results": {"known_limit": "Where our DFT code holds a lanthanide's 4f shell in the core, it uses pslibrary's PAW files with an added f projector. That projector was set by agreement with VASP, so a repeat in VASP isn't wholly independent. "}, "run_times": ["melt and quench of 2 cells with the learned potential PET-MAD, 64 runs (165 atoms): 2,135 to 6,013 s each on 4 vCPUs (AMD EPYC, Intel Xeon).", "r²SCAN relaxation in our DFT code, 128 runs (165 atoms): 300 to 4,334 s each on 16 vCPUs (AMD EPYC, Intel Xeon).", "HSE06 single point in our DFT code, 4 runs (165 atoms): 596 to 1,143 s each on 16 vCPUs (AMD EPYC, Intel Xeon)."]}